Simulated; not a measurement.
{"step": "SiH3CH3* → CH3* + SiH3*", "face": "PtSi(011)", "about": "Part of a network of reactions for the thermal atomic layer deposition of PtSi on itself. The slab was cut from the crystal at rev-vdW-DF2's lattice (a = 5.657, b = 3.626, c = 5.967 Å), and is 8.2 Å thick, with its lowest 50% of atoms held and Si outermost. In rev-vdW-DF2 it had the lowest surface energy of 37 endings of 9 low-index faces that aren't polar, each in its smallest cell, at chemical potentials midway between those of the film's equilibria with its two neighbouring solids. In rev-vdW-DF2's tests of this slab with Cl, CO and an adatom, a finer k-mesh than the energies' moved an energy of adsorption by up to 0.02 eV (1.4%), and more held layers by 0.11 eV (9.7%), where the percentages are of those energies' mean size.", "method": "Plane-wave PAW DFT in our DFT code. rev-vdW-DF2 made the structures and vibrations, from starts that learned potentials proposed, and r²SCAN+rVV10, optB88-vdW and RPBE are single points on those structures. optB88-vdW is close kin to rev-vdW-DF2, so their agreement shows little, and RPBE has no dispersion, so it binds large fragments too weakly. A star marks what is adsorbed. Each fragment is alone in its cell on a clean face, where a film that grows is crowded and rough. Energies are electronic, with no zero-point energy unless they say so. The slab is Pt48Si48, with its lowest 48 atoms held, in a cell of 1.58 nm² by 27.5 Å, with a dipole correction. Its k-mesh is 2×2 shifted for structures and 2×2 shifted for energies, which are extrapolated from a Gaussian smearing of 0.2 eV. Each energy had a search for lower electronic states. rev-vdW-DF2's also tested for a magnet, and the other methods have spin only where it found one. Wavenumbers are with the slab held still, so by the reduced mass the stretch of a bond to one of its atoms is too low, by up to about half where that atom is much the lighter. Reactants and products are each at their lowest found, and apart, from runs that aren't among those timed here. For a metal complex that any cycle doses, a whole silane, H2, O2, O3 and N2O, that is only among the forms in which it lands from the gas. Free molecules and solids were relaxed in rev-vdW-DF2 too, in cells and meshes of their own, and each method has one cutoff for them and the slab. Atoms count as bonded within 1.22 times the sum of their covalent radii plus 0.1 Å, and hollows of different stacking aren't told apart.", "search": "The learned potential PET-MAD began 18 scans and 40 guesses with the bonds half made, and refined the lowest, which it also tried at 24 other places. Another learned potential climbed from 32 copies of the lowest tops. DFT tried 4 of the lowest paths, and a lower one may exist. Moves between sites and conformers are taken to be faster than the step. One calculator jumped between all these structures, which is the likely cause of any warning on its trajectory's energy.", "known_errors": ["Against 15 barriers of small molecules on Ru, Rh, Ir and NiAl, derived from measurements (three are those of functionals that match molecular beams, one of them RPBE), the mean absolute error was 0.41 eV (46% of the mean size) in rev-vdW-DF2, 0.50 (55%) in r²SCAN+rVV10, 0.35 (39%) in optB88-vdW and 0.16 (18%) in RPBE. On average rev-vdW-DF2 put the 7 from the gas 0.56 eV (77%) too low, the 5 splittings on the surface 0.29 eV (31%) too low and the 3 recombinations 0.28 eV (22%) too high. In rev-vdW-DF2, 29 differences between them of over 0.2 eV (0.87 on average) were 58% off, and 86% had the right sign. So rev-vdW-DF2 missed our pass mark (0.2 eV and 25%, with differences under 50% off and 85% right in sign). RPBE met it. Trends between faces are barely tested. No measured case had a halogen, a precursor or a large ligand, or was on Mo or a silicide.", "A random 162 steps were searched again on PET-MAD alone, about three times as hard and from another seed. In rev-vdW-DF2 its top was over 0.1 eV lower (about 14% of a typical barrier) in 24, and that much higher in 11. Only 10 of the lower ones were converged saddles that lead to the products, and those were at most 0.5 eV lower.", "As a test of the program alone, VASP made r²SCAN+rVV10 single points on the same structures for 1099 steps of smaller fragments without spin. Its barriers differed from our DFT code's by a mean 0.004 eV (0.6% of their mean size), and by at most 0.03."], "outcome": "The top is a saddle that was converged on DFT's forces, with a negative curvature along its mode. DFT relaxations from its two sides gave the structures before and after it. Those could stop at 0.05 eV/Å, so either may be a shelf and no true minimum.", "top_above_the_reactants_eV": {"rev-vdW-DF2": 1.23, "r²SCAN+rVV10": 1.16, "optB88-vdW": 1.33, "RPBE": 1.54, "range": "0.38 eV, 29% of their mean size (0.17 eV without RPBE)"}, "top_above_the_free_molecule_eV": {"rev-vdW-DF2": 0.92, "r²SCAN+rVV10": 0.83, "optB88-vdW": 0.95, "RPBE": 1.71, "range": "0.88 eV, 80% of their mean size (0.12 eV without RPBE)", "signs": "agree"}, "reaction_energy_eV": {"rev-vdW-DF2": -1.41, "r²SCAN+rVV10": -1.71, "optB88-vdW": -1.35, "RPBE": -1.36, "range": "0.36 eV, 25% of their mean size (0.36 eV without RPBE)", "signs": "agree"}, "rates": {"about": "By transition-state theory, at kT/h over the highest in free energy of the top and the two sides, with no tunnelling, diffusion or count of equivalent paths. Where two fragments meet, a constant is per site, and is to be multiplied by both coverages. The adsorbate's atoms vibrate harmonically on a rigid slab, with imaginary modes and those under 50 cm⁻¹ raised to that, which understates the entropy of what is loosely bound.", "°C": [200, 300, 400], "forward": {"rev-vdW-DF2_zero_point_change_to_the_top_eV": -0.06, "rev-vdW-DF2_prefactor_over_the_top_at_300_°C_per_s": "1.7e+11", "log10_rate_constant_per_s": {"rev-vdW-DF2": [-1.2, 0.9, 2.5], "r²SCAN+rVV10": [-0.5, 1.6, 3.0], "optB88-vdW": [-2.3, 0.1, 1.7], "RPBE": [-4.6, -1.8, 0.1], "range": [4.1, 3.4, 2.9], "range_without_RPBE": [1.8, 1.5, 1.3]}}, "backward": {"rev-vdW-DF2_zero_point_change_to_the_top_eV": -0.05, "rev-vdW-DF2_prefactor_over_the_top_at_300_°C_per_s": "1.5e+12", "log10_rate_constant_per_s": {"rev-vdW-DF2": [-15.4, -10.6, -7.2], "r²SCAN+rVV10": [-17.9, -12.6, -8.9], "optB88-vdW": [-15.8, -10.9, -7.5], "RPBE": [-18.3, -13.0, -9.2], "range": [2.9, 2.4, 2.0], "range_without_RPBE": [2.5, 2.0, 1.7]}}, "from_the_gas": {"about": "Of an ideal gas that is trapped at every collision, and then either leaves or takes this step, on 15 sites a nm².", "collisions_per_site_and_s_at_10_Pa": [12000.0, 11000.0, 10000.0], "log10_chance_per_collision": {"rev-vdW-DF2": [-13.2, -11.4, -10.1], "r²SCAN+rVV10": [-12.2, -10.6, -9.4], "optB88-vdW": [-13.5, -11.6, -10.3], "RPBE": [-21.6, -18.3, -16.0], "range": [9.4, 7.7, 6.6], "range_without_RPBE": [1.3, 1.0, 0.9]}}}, "in_rev-vdW-DF2": {"apart": {"SiH3CH3*": "no bond to the slab", "CH3*": "C to 1 Si", "SiH3*": "Si to 1 Si"}, "along_the_path": {"before": {"eV_against_the_top_on_the_structures_mesh": -1.18, "parting_C1–Si5_Å": 1.88, "bonded": "no bond to the slab"}, "top": {"eV_against_the_top_on_the_structures_mesh": 0.0, "parting_C1–Si5_Å": 2.43, "bonded": "C to 1 Si"}, "after": {"eV_against_the_top_on_the_structures_mesh": -2.63, "parting_C1–Si5_Å": 5.09, "bonded": "C to 1 Si; Si to 1 Si"}}, "at_the_top": {"bonds_to_the_slab_Å": {"C1–Si(s)": [1.98]}, "own_bonds_Å": {"C1–H2": 1.1, "C1–H3": 1.12, "C1–H4": 1.1, "C1–Si5": 2.43, "Si5–H6": 1.48, "Si5–H7": 1.48, "Si5–H8": 1.49}, "bader_charge_e": -0.08, "bader_charges_e": {"C1": -0.71, "H2": 0.07, "H3": 0.01, "H4": 0.06, "Si5": 2.39, "H6": -0.63, "H7": -0.63, "H8": -0.64}, "work_function_eV": {"clean": 5.07, "with_it": 4.31}, "largest_move_of_a_slab_atom_Å": 0.12, "wavenumbers_cm-1": "226i 69 90 124 163 225 291 360 437 492 607 776 813 885 923 951 1301 1378 2134 2193 2245 2756 2971 3049", "structure_Å": "C1 0.00 0.00 1.67; H2 0.53 0.60 2.42; H3 -0.86 0.57 1.24; H4 -0.14 -1.05 1.97; Si5 -2.30 -0.34 2.38; H6 -2.97 0.94 2.08; H7 -2.50 -1.55 1.55; H8 -2.00 -0.58 3.82; Si(s) 0.84 -0.23 -0.11"}}, "notes": ["SiH3CH3* is taken as it lands from the gas, with no full bond from its Si to the slab. A form with one may be much lower, and may be the one in which it lands on another face.", "In RPBE the reactant lies above the free molecule at this structure, so that method's rates here mean little."], "run_times": ["a search for a fragment's poses with the learned potential PET-MAD (104 atoms): 218 s on 16 vCPUs (AMD EPYC).", "a search for a step's saddles with the learned potential PET-MAD (104 atoms): 2,210 s on 16 vCPUs (AMD EPYC).", "rev-vdW-DF2 search for a saddle and its ends in our DFT code, with the learned potential PET-MAD choosing the steps, 2 runs (104 atoms): 1,668 to 2,583 s each on 16 vCPUs (AMD EPYC, Intel Xeon).", "rev-vdW-DF2 relaxation of a slab in our DFT code (96 atoms): 43 s on 16 vCPUs (AMD EPYC).", "rev-vdW-DF2 single point on a slab in our DFT code, with a search for lower electronic states, 3 runs (96 to 104 atoms): 36 to 725 s each on 16 vCPUs (AMD EPYC, Intel Xeon).", "r²SCAN+rVV10 single point on a slab in our DFT code, with a search for lower electronic states, 2 runs (96 to 104 atoms): 139 to 212 s each on 16 vCPUs (AMD EPYC, Intel Xeon).", "optB88-vdW single point on a slab in our DFT code, with a search for lower electronic states, 2 runs (96 to 104 atoms): 39 to 78 s each on 16 vCPUs (AMD EPYC, Intel Xeon).", "RPBE single point on a slab in our DFT code, with a search for lower electronic states, 2 runs (96 to 104 atoms): 25 to 34 s each on 16 vCPUs (AMD EPYC).", "searches for saddles and their ends with a learned potential, and not DFT (104 atoms): 27 s on one shared H100.", "rev-vdW-DF2 force constants of an adsorbate by finite differences in our DFT code, 2 runs (104 atoms): 733 to 810 s each on 16 vCPUs (Intel Xeon)."]}